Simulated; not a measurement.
{"property": "XPS core-level shifts at a defect", "host": "β-Ga₂O₃", "formula": "Ga2O3", "space_group": "C2/m", "defect": "Ca on a site of Ga next to Cl on a site of O", "symbol": "Ca_Ga–Cl_O(0)", "charge": 0, "series": ["Core-level shifts of Ca in β-Ga₂O₃", "Core-level shifts of Cl in β-Ga₂O₃", "Core-level shifts of the host's atoms around a guest on a site of Ga next to Cl on a site of O in β-Ga₂O₃"], "method": "Every value is calculated by DFT, and not measured, in the plane-wave PAW program VASP 6.6.1. The cell has 170 sites, on a lattice from r²SCAN in our DFT code, with one mean-value k-point, a cutoff of 410 eV, a finer grid for the density than usual and the PAW files Ca_sv, Cl_GW, Ga_d_GW and O. The start is the lowest state of this charge in an earlier search of many sites, shapes and spins, in r²SCAN and HSE06. Its relaxation is in the meta-GGA r²SCAN, as a closed shell. That state's bonds, charges and core levels are used to choose at most three atoms, within 5.5 Å of the defect. On that structure, r²SCAN, the screened hybrid HSE06 and the GGA PBEsol give each one's binding energy as the difference of two total energies (ΔSCF), without and with a whole core hole. Its electron leaves the cell, the valence electrons relax, and the atoms and the other core electrons are held. The hole has no spin, and there is no spin–orbit coupling. Such an energy holds a constant of the PAW file, so only its shift is given, from a reference in the same supercell. Our own code aligns each cell with the perfect one by its far atoms' core levels, and takes out the potential of a charged defect's images, as Kumagai and Oba's point charges (Phys. Rev. B 89, 195205) in the crystal's calculated static permittivity. Bader charges are from critic2, with the smooth valence density summed in the whole density's basins, so they can differ from all-electron ones. The warm-ups start from neutral atoms' density, which in a charged cell draws a harmless warning from VASP's mixer (BRMIX).", "definitions": "A positive shift is to a higher binding energy. It's that between two peaks of one sample, with one Fermi level, in the limit of few defects. A defect that moves the Fermi level also moves all the peaks together, which isn't counted. A charged defect's own potential is counted, with no screening by free carriers or by a nearby defect of the other sign. The initial-state part is from the Kohn–Sham core level in the ground state, and the screening part is the rest, which is negative where the electrons screen the hole better than at the reference. The final state is the one that an SCF with a closed shell reached, and there are no satellites, widths or intensities. Few atoms lie beside a dilute defect, so a shift doesn't show that its peak could be seen. A small v is a vacancy.", "lab_check": "This method missed its lab check, whose mark was a mean miss of 25%. On 36 shifts of a host's atom with one or two known bonds changed, r²SCAN's mean miss was 0.63 eV, or 56% of the measured shifts' mean size (59% in HSE06 and 52% in PBEsol). Of the 34 that were measured at 0.3 eV or more, it gave 33 the right sign and 1 almost no shift, but it gave the smaller shift of Si–H in silicon the wrong sign. All are lines of O, C, Si, Ge or As, so no metal's line was checked, and none was measured at a lone defect in a bulk crystal. They are of the same bond at a surface, at an interface or in a film, where its strain, screening and charge differ. Our shift was too large in 13 of the 14 where our defect was charged (mostly O–H), and too small in 15 of the 22 where it was neutral. On 6 shifts between two forms of a guest, mostly in heavily doped or implanted samples, r²SCAN's mean miss was 2.55 eV (89%), with every sign right. Most of that miss is from two shifts in SiO₂ between forms of opposite charge, which it made about 2.5 times too large.", "known_error": "In our tests in r²SCAN, a cell about twice as large moved 35 shifts at 16 charged defects by a mean 0.02 eV (1.5% of their mean size) and at most 0.08, and 12 shifts at 6 neutral ones by a mean 0.04 eV (6%) and at most 0.15, at a deep defect in silicon. A cutoff of 600 eV with harder PAW files for the light elements moved 20 shifts by a mean 0.01 eV (0.7%). Like atoms' core levels in the perfect cells differ by up to 0.04 eV, and mostly by under 0.01, so a shift of under 0.1 eV means little. Searching 61 defects again, with three times the random moves, found a lower state at 7 of their 183 stable charges (4%).", "lines": [{"line": "Ca 2p", "atom": "Ca1", "which": "the defect's own Ca", "neighbours_in_r²SCAN": "5 O at 2.12 to 2.30 Å and 1 Cl at 2.55 Å", "Bader_charge_in_r²SCAN_e": 1.54, "against": "the line of Ca_Ga(-1) in the same crystal", "shift_eV": {"r²SCAN": 0.56, "HSE06": 0.57, "PBEsol": 0.53}, "agreement_between_methods": "The three methods agree on the sign. They span 0.04 eV, or 7% of their mean size.", "parts_in_r²SCAN_eV": {"initial_state": 0.64, "screening": -0.08}, "alignment_and_images_included_in_r²SCAN_eV": 0.37, "reference_sites_in_r²SCAN": [{"neighbours": "6 O at 2.16 to 2.32 Å", "Bader_charge_e": 1.55}]}, {"line": "Cl 2p", "atom": "Cl2", "which": "the defect's own Cl", "neighbours_in_r²SCAN": "2 Ga at 2.24 to 2.39 Å, 1 Ca at 2.55 Å and 3 O at 2.74 to 2.85 Å", "Bader_charge_in_r²SCAN_e": -0.66, "against": "the line of Cl_O(+1) in the same crystal", "shift_eV": {"r²SCAN": -0.49, "HSE06": -0.49, "PBEsol": -0.47}, "agreement_between_methods": "The three methods agree on the sign. They span 0.02 eV, or 4% of their mean size.", "parts_in_r²SCAN_eV": {"initial_state": -0.61, "screening": 0.12}, "alignment_and_images_included_in_r²SCAN_eV": -0.28, "reference_sites_in_r²SCAN": [{"neighbours": "3 Ga at 2.27 to 2.39 Å and 5 O at 2.84 to 2.88 Å", "Bader_charge_e": -0.63}]}, {"line": "Ga 2p", "atom": "Ga6", "which": "the Ga whose bonds the defect changes most, or one of several such, which is on or near a site of its own, 2.2 Å from the nearest part of the defect", "neighbours_in_r²SCAN": "3 O at 1.80 to 1.82 Å and 1 Cl at 2.24 Å", "Bader_charge_in_r²SCAN_e": 1.86, "against": "the line of Ga on the same kind of site in the perfect crystal", "shift_eV": {"r²SCAN": 0.71, "HSE06": 0.72, "PBEsol": 0.64}, "shift_from_the_mean_line_of_all_its_sites_eV": {"r²SCAN": 0.76, "HSE06": 0.76, "PBEsol": 0.7}, "agreement_between_methods": "The three methods agree on the sign. They span 0.08 eV, or 12% of their mean size.", "parts_in_r²SCAN_eV": {"initial_state": 0.85, "screening": -0.14}, "alignment_and_images_included_in_r²SCAN_eV": 0.08, "reference_sites_in_r²SCAN": [{"is_this_atom's": true, "share": 0.5, "neighbours": "4 O at 1.84 to 1.87 Å", "Bader_charge_e": 1.91, "shift_from_the_mean_eV": 0.04}, {"share": 0.5, "neighbours": "6 O at 1.94 to 2.08 Å", "Bader_charge_e": 2.0, "shift_from_the_mean_eV": -0.04}]}], "structure_in_r²SCAN": {"shape": "One Ca lies on a 6-fold site of Ga, with 5 O at 2.12 to 2.30 Å and 1 Cl at 2.55 Å. One Cl lies 0.49 Å from a 3-fold site of O, with 2 Ga at 2.24 to 2.39 Å, 1 Ca at 2.55 Å and 3 O at 2.74 to 2.85 Å. Those two atoms are 2.55 Å apart. The site of Ga that holds Ca is of kind 2 of 2, which has 6 O at 1.94 to 2.07 Å in the perfect crystal. The site of O that holds Cl is of kind 3 of 3, which has 3 Ga at 1.84 to 1.94 Å in the perfect crystal.", "largest_force_eV_per_Å": 0.02, "triplet_above_the_closed_shell_at_this_structure_and_k_point_eV": 3.65, "nearest_and_most_shifted_atoms": {"columns": "atom, x, y and z (Å from the defect's middle), Bader charge (e), and initial-state shift (eV; Ca 2p, Cl 2p, Ga 2p and O 1s) from its own site in the perfect crystal, or for one of the defect's own atoms from its reference", "rows": ["Ca1 -0.455 0.891 0.786 +1.54 +0.64", "Cl2 0.456 -0.891 -0.786 -0.66 -0.61", "O3 -2.475 0.783 0.143 -1.33 -0.88", "O4 -0.426 2.571 2.183 -1.32 -0.54", "O5 0.179 2.512 -0.594 -1.32 -0.74", "Ga6 -0.584 -0.726 -2.768 +1.86 +0.85", "O7 -0.428 -0.957 2.136 -1.32 -0.22", "O8 1.741 0.778 1.444 -1.32 -0.52", "Ga9 -0.360 -2.433 0.849 +1.96 +0.41", "O10 2.605 -2.283 -1.771 -1.30 -0.12", "O11 1.628 -2.336 1.357 -1.31 -0.04", "O12 2.551 0.784 -1.758 -1.29 -0.05", "O13 0.975 -0.731 -3.708 -1.30 +0.23", "O14 0.031 -3.820 -0.461 -1.29 +0.08", "Ga15 2.964 -2.288 0.037 +1.91 +0.05", "O16 -1.451 -2.300 -2.619 -1.28 +0.31", "O17 -1.440 0.848 -2.580 -1.28 +0.41"]}, "references": {"Ca_Ga(-1)": "One Ca lies on a 6-fold site of Ga, with 6 O at 2.16 to 2.32 Å. The site of Ga that holds Ca is of kind 2 of 2, which has 6 O at 1.94 to 2.07 Å in the perfect crystal.", "Cl_O(+1)": "One Cl lies 0.37 Å from a 3-fold site of O, with 3 Ga at 2.27 to 2.39 Å and 5 O at 2.84 to 2.88 Å. The site of O that holds Cl is of kind 3 of 3, which has 3 Ga at 1.84 to 1.94 Å in the perfect crystal."}, "primitive_cell_Å": ["0.0000 3.0398 0.0000", "-1.3888 0.0000 5.6410", "6.1283 -1.5199 0.0022"], "supercell_matrix": [[-2, -2, -1], [-4, 1, 0], [1, -1, -2]], "nearest_image_Å": 12.6}, "run_times": ["r²SCAN relaxation in VASP, with core levels and a triplet's single point, 3 runs (170 atoms): 1,402 to 2,406 s each on 16 vCPUs (AMD EPYC, Intel Xeon).", "r²SCAN relaxation of the perfect cell in VASP, with core levels (170 atoms): 1,010 s on 16 vCPUs (AMD EPYC).", "r²SCAN single point in VASP, and its Bader charges in critic2, 4 runs (170 atoms): 614 to 747 s each on 16 vCPUs (AMD EPYC, Intel Xeon).", "r²SCAN single points without a core hole and with each, in VASP, from a semilocal warm-up, 5 runs (170 atoms): 544 to 2,180 s each on 16 vCPUs (AMD EPYC).", "HSE06 single point without a core hole, in VASP, from a semilocal warm-up, 4 runs (170 atoms): 2,408 to 3,695 s each on 16 vCPUs (AMD EPYC, Intel Xeon).", "HSE06 single point with a core hole, in VASP, from a semilocal warm-up, 10 runs (170 atoms): 1,899 to 4,122 s each on 16 vCPUs (AMD EPYC, Intel Xeon).", "PBEsol single points without a core hole and with each, in VASP, from a semilocal warm-up, 5 runs (170 atoms): 425 to 1,256 s each on 16 vCPUs (AMD EPYC, Intel Xeon).", "PBEsol single point without a core hole, in VASP, from a semilocal warm-up (170 atoms): 371 s on 16 vCPUs (AMD EPYC)."]}